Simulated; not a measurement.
{"material": "P4/mmm MnIr(110) on I4/mmm HfH₂(101)", "family": "joints between two conductors", "design": {"substrate": "HfH2", "film": "MnIr", "fit": 1}, "method": "One abrupt interface between two stoichiometric slabs in vacuum, at 0 K, with the film strained to the substrate. Indices are on the axes of each space group's standard setting. Each crystal was relaxed beforehand in r²SCAN+rVV10 in VASP. The learned potential PET-MAD ranked its faces and endings, and with D3 chose the arrangement, and but for magnetic metals and some other magnets set the film's thinning and inner displacements and each slab's far face, which DFT holds as they are. r²SCAN+rVV10 in our DFT code (PAW, 480 eV, dipole correction) relaxed up to 6 Å on each side of the interface, and the same atoms of each slab alone, for up to three pairs of endings. The values are those of the pair with the highest work of separation less the cost of its two cuts, which is the potential's less what the bare slabs gain in DFT.", "check_against_measurements": {"summary": "The works were compared with published values for 30 pairs. The 6 pairs of solid elements, whose values rest on estimated surface energies, were 0.27 J/m² off (root mean square), but the 24 of a metal on a carbide, nitride or boride, mostly measured as liquid drops and then raised by 28% (the median by which the solid metals' calculated surface energies exceed their liquids' measured surface tensions), were 1.3 J/m² too high on average, and their differences hardly beat predicting none (1.15 against 1.26 J/m²). The work functions of 41 faces, nearly all of elements, were 0.31 eV off, and 0.11 eV too low on average. Works between other compounds, and the distance, are unchecked. About a fifth of the library was added after this comparison: most of its magnets, ordered alloys and semimetals, every crystal of over 24 atoms, and those with Pr, Nd or a noble gas.", "properties": {"work of separation": {"bar": "missed, with an error in a change of 1.18 J/m², against a bar of 0.45 and 1.44 for predicting no change", "least_change_taken_as_resolved": "1.45 J/m²"}, "contact potential": {"bar": "missed, with an error in a change of 0.41 eV, against a bar of 0.30 and 0.82 for predicting no change", "least_change_taken_as_resolved": "0.45 eV"}}}, "warnings": ["r²SCAN often makes a magnetic metal's moments too large, as it may MnIr's.", "Nothing tests how far the two crystals would react in time, or whether this interface could be grown. Other faces, endings or oxygen contents can give very different values."], "substrate": {"formula": "HfH2", "space_group": "I4/mmm", "lattice_lengths_A": [3.45, 3.45, 4.309], "face": "(101)", "cells_in_the_ending": 1, "outer_planes_before_relaxing": "H, Hf at 0.7 Å, H at 1.3 Å, H at 2.7 Å", "on_the_relaxed_bare_face": "each element's outermost atom lies at a depth of 0.0 Å for H and 0.9 Å for Hf", "bare_work_function_eV": 3.78}, "film": {"formula": "MnIr", "space_group": "P4/mmm", "lattice_lengths_A": [2.728, 2.728, 3.598], "face": "(110)", "cells_in_the_ending": 1, "outer_planes_before_relaxing": "MnIr, MnIr at 1.9 Å", "on_the_relaxed_bare_face": "each element's outermost atom lies at a depth of 0.0 Å for Mn and 0.1 Å for Ir", "note": "The lattice lengths are the unstrained crystal's, and the bare levels the strained film's.", "bare_work_function_eV": 4.99}, "fit": "3 cells of MnIr(110) on 4 of HfH₂(101), with [001] along [010], in 38.1 Å² and 84 atoms; the film is strained by −4.1% and −4.6% in the plane and +4.8% along its normal", "values": {"work_of_separation_J_per_m2": 3.54, "shortest_distance_across_A": 1.8, "contact_potential_eV": 1.21}, "standard_errors": {}, "definitions": {"work_of_separation_J_per_m2": "The energy to part the interface into two relaxed slabs, with the film still strained.", "shortest_distance_across_A": "The shortest distance between an atom of the substrate and one of the film.", "contact_potential_eV": "The film's work function less the substrate's, on the bare faces that join."}, "search": ["the learned potential PET-MAD, with D3's dispersion, relaxed 32 placings, and has a work of separation of 3.83 J/m² for this one", "HfH₂ ends, before relaxing and in one cell of its face, in H, Hf at 0.7 Å, H at 1.3 Å, H at 2.7 Å", "MnIr ends, before relaxing and in one cell of its face, in MnIr, MnIr at 1.9 Å", "MnIr's (110) is (100) on the fcc-like axes that are often used for it", "the potential has no spin, and was given V in place of Mn", "in the search, magnetic MnIr kept its bulk's structure throughout"], "other_endings": [], "bonding": "shortest distance across 1.80 Å (Ir–H, the film's atom first); contacts within 1.17 times their covalent radii and 0.7 Å of both atoms' shortest: Ir–H 2.6 per nm² at 1.80 Å, Mn–H 2.6 per nm² at 1.95 Å, Ir–Hf 7.9 per nm² at 2.63–2.92 Å, Mn–Hf 2.6 per nm² at 2.79 Å", "magnetism": ["bulk MnIr is antiferromagnetic, with 3.4 µB on Mn, which came lowest from 6 collinear starts in VASP's r²SCAN before it was relaxed, by 252 meV for each magnetic atom; longer and non-collinear orders weren't tried, and the real crystal's may differ", "in our DFT code's spheres, which differ from VASP's, its magnetic atoms nearest the interface have 2.9 to 3.2 µB on Mn, against 3.7 µB on Mn at the bare face; inside the slab they have 3.2 µB on Mn", "MnIr's cells are counted as magnetic ones, and its slab's moments needn't cancel", "with spins started as in the bulk, the joined cell has −0.1 µB, and its parts 0.2"], "moments_of_the_structures_atoms_bohr_magnetons": [-0.0, -0.0, 0.0, -0.0, 0.01, 0.0, 0.0, 0.01, -0.0, 0.0, -0.01, 0.0, -0.0, 0.0, -0.0, -0.0, -0.0, -0.0, 0.0, -0.0, -0.0, -0.0, -0.0, 0.0, 0.0, 0.0, -0.0, 0.0, -0.0, -0.0, -0.0, -0.01, -0.0, -0.01, -0.04, -0.0, 0.0, 0.0, 0.0, 0.0, 0.0, 0.0, -0.0, 0.01, -0.0, -0.0, -0.04, 0.0, -0.0, -3.67, 3.41, 0.16, -0.06, -3.2, 3.21, 0.04, -0.13, -3.26, 3.0, 0.11, -0.0, -3.67, 3.41, 0.16, -0.06, -3.2, 3.22, 0.07, -0.16, -3.3, 2.93, 0.07, -0.0, -3.67, 3.41, 0.16, -0.07, -3.19, 3.23, 0.09, -0.12, -3.24, 3.22, 0.13], "structure": {"cell_A": [[1.828, 2.926, 0.0], [-9.363, 5.851, 0.0], [0.0, 0.0, 35.84]], "symbols": "H Hf H H Hf H H Hf H H Hf H H Hf H H Hf H H Hf H H Hf H H Hf H H Hf H H Hf H H Hf H H Hf H H Hf H H Hf H H Hf H Ir Mn Mn Ir Ir Mn Mn Ir Ir Mn Mn Ir Ir Mn Mn Ir Ir Mn Mn Ir Ir Mn Mn Ir Ir Mn Mn Ir Ir Mn Mn Ir Ir Mn Mn Ir", "substrate_atoms": 48, "positions_from_the_learned_potential_A": [[-3.69, 4.34, 7.11], [-5.29, 5.34, 7.92], [-2.26, 3.44, 8.6], [-5.52, 5.48, 9.94], [-2.47, 3.57, 10.67], [-4.09, 4.59, 11.34], [-2.61, 3.7, 12.7], [-4.26, 4.66, 13.38], [-5.88, 5.67, 14.06], [-4.4, 4.6, 15.4], [-2.8, 5.61, 16.16], [-2.73, 3.8, 16.91], [-6.95, 4.34, 7.11], [-6.72, 8.26, 7.92], [-3.68, 6.36, 8.6], [-6.95, 8.41, 9.94], [-3.9, 6.5, 10.67], [-5.52, 7.52, 11.34], [-4.06, 6.58, 12.69], [-5.68, 7.59, 13.36], [-9.09, 5.71, 14.04], [-5.86, 7.55, 15.37], [-6.08, 5.51, 16.14], [-4.54, 6.5, 16.82], [-8.37, 7.27, 7.11], [-0.61, 2.41, 7.92], [-6.94, 6.36, 8.6], [-0.84, 2.56, 9.94], [-7.15, 6.5, 10.67], [0.59, 1.66, 11.34], [-7.31, 6.59, 12.69], [0.45, 1.8, 13.34], [-1.15, 2.81, 14.07], [0.45, 1.98, 15.34], [-9.09, 5.94, 16.12], [-7.44, 6.91, 16.52], [-2.27, 1.42, 7.11], [-2.04, 5.34, 7.92], [1.0, 3.44, 8.6], [-2.27, 5.48, 9.94], [0.78, 3.57, 10.67], [-0.84, 4.59, 11.34], [-1.19, 0.78, 12.69], [-2.81, 1.8, 13.37], [-2.61, 5.68, 14.06], [-2.88, 1.98, 15.41], [-1.09, 3.0, 16.16], [-1.31, 1.09, 16.48], [-6.04, 4.7, 28.73], [-3.56, 5.18, 28.73], [-5.12, 6.16, 26.71], [-4.48, 3.72, 26.71], [-6.04, 4.7, 24.69], [-3.56, 5.18, 24.69], [-5.12, 6.16, 22.67], [-4.48, 3.72, 22.67], [-6.04, 4.7, 20.64], [-3.56, 5.18, 20.64], [-5.12, 6.16, 18.62], [-4.48, 3.72, 18.62], [-2.92, 2.75, 28.73], [-0.44, 3.23, 28.73], [-2.0, 4.21, 26.71], [-1.35, 1.77, 26.71], [-2.92, 2.75, 24.69], [-0.44, 3.23, 24.69], [-2.0, 4.21, 22.67], [-1.35, 1.77, 22.67], [-2.92, 2.75, 20.64], [-0.44, 3.23, 20.64], [-2.0, 4.21, 18.62], [-1.35, 1.77, 18.62], [0.21, 0.8, 28.73], [-6.68, 7.14, 28.73], [1.12, 2.26, 26.71], [-7.6, 5.67, 26.71], [0.21, 0.8, 24.69], [-6.68, 7.14, 24.69], [1.12, 2.26, 22.67], [-7.6, 5.67, 22.67], [0.21, 0.8, 20.64], [-6.68, 7.14, 20.64], [1.12, 2.26, 18.62], [-7.6, 5.67, 18.62]], "relaxed_positions_A": [[-3.69, 4.34, 7.11], [-5.29, 5.34, 7.92], [-2.26, 3.44, 8.6], [-5.52, 5.48, 9.94], [-2.47, 3.57, 10.67], [-4.09, 4.59, 11.34], [-2.63, 3.72, 12.7], [-4.3, 4.69, 13.4], [-5.91, 5.69, 14.07], [-4.42, 4.67, 15.43], [-2.81, 5.68, 16.23], [-2.82, 3.81, 16.87], [-6.95, 4.34, 7.11], [-6.72, 8.26, 7.92], [-3.68, 6.36, 8.6], [-6.95, 8.41, 9.94], [-3.9, 6.5, 10.67], [-5.52, 7.52, 11.34], [-4.08, 6.6, 12.7], [-5.71, 7.62, 13.37], [-9.12, 5.74, 14.05], [-5.88, 7.59, 15.39], [-6.1, 5.62, 16.17], [-4.49, 6.59, 16.76], [-8.37, 7.27, 7.11], [-0.61, 2.41, 7.92], [-6.94, 6.36, 8.6], [-0.84, 2.56, 9.94], [-7.15, 6.5, 10.67], [0.59, 1.66, 11.34], [-7.34, 6.6, 12.7], [0.41, 1.82, 13.36], [-1.18, 2.84, 14.08], [0.42, 1.98, 15.37], [-9.11, 5.96, 16.11], [-7.54, 6.95, 16.78], [-2.27, 1.42, 7.11], [-2.04, 5.34, 7.92], [1.0, 3.44, 8.6], [-2.27, 5.48, 9.94], [0.78, 3.57, 10.67], [-0.84, 4.59, 11.34], [-1.22, 0.8, 12.7], [-2.84, 1.83, 13.4], [-2.64, 5.71, 14.1], [-2.87, 1.98, 15.44], [-1.14, 3.01, 16.16], [-1.34, 1.09, 16.83], [-6.03, 4.67, 28.65], [-3.55, 5.16, 28.65], [-5.11, 6.14, 26.63], [-4.47, 3.7, 26.63], [-6.03, 4.67, 24.6], [-3.55, 5.16, 24.6], [-5.11, 6.15, 22.62], [-4.46, 3.7, 22.62], [-6.02, 4.69, 20.62], [-3.53, 5.18, 20.66], [-5.07, 6.17, 18.65], [-4.44, 3.75, 18.65], [-2.91, 2.72, 28.65], [-0.43, 3.21, 28.65], [-1.99, 4.19, 26.63], [-1.34, 1.75, 26.63], [-2.91, 2.72, 24.6], [-0.43, 3.21, 24.6], [-1.99, 4.18, 22.61], [-1.35, 1.74, 22.61], [-2.9, 2.71, 20.57], [-0.44, 3.18, 20.6], [-2.01, 4.19, 18.61], [-1.39, 1.7, 18.52], [0.22, 0.77, 28.65], [-6.67, 7.11, 28.65], [1.13, 2.24, 26.63], [-7.59, 5.65, 26.63], [0.22, 0.77, 24.6], [-6.67, 7.11, 24.6], [1.12, 2.23, 22.6], [-7.59, 5.65, 22.61], [0.2, 0.75, 20.58], [-6.68, 7.11, 20.58], [1.11, 2.16, 18.58], [-7.58, 5.61, 18.57]], "largest_force_eV_per_A": 0.072}, "run_times": ["structure search with the learned potential PET-MAD and D3 (84 atoms): 115 s on 16 vCPUs (AMD EPYC).", "r²SCAN+rVV10 relaxation of a slab in our DFT code, 3 runs (36 to 84 atoms): 77 to 729 s each on 16 vCPUs (AMD EPYC).", "r²SCAN+rVV10 single point of a slab in our DFT code (84 atoms): 129 s on 60 vCPUs (AMD EPYC).", "r²SCAN+rVV10 single point of a slab in our DFT code, 2 runs (36 to 48 atoms): 40 to 43 s each on 16 vCPUs (AMD EPYC)."]}